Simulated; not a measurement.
{"formula": "LiAlH4", "space_group": "P2_1/c", "property": "band gap under pressure", "method": {"name": "r²SCAN, from cells of slightly less and more volume with the shape and atoms relaxed, at 0 K", "program": "dft", "known_error": "In our tests of r²SCAN on nine mostly stiff crystals without moments, the gap's dE/d ln V was on average 1.0 eV from the measured one and its dE/dP 7 meV per GPa, though a soft crystal's error per GPa can be many times that."}, "notes": ["The remaining notes are on the crystal's structure and ground state.", "A real form can lie above another if it is made at high pressure or temperature. DFT can also misrank two forms, as r²SCAN puts rutile above anatase, and hcp Co above bcc.", "The gap in r²SCAN is typically 20 to 30% too narrow, by our tests."], "caution": "The crystal's structure or ground state is in some doubt; see the notes after the results.", "values": {"gap_slope_with_pressure_meV_per_GPa": -92.0, "gap_slope_with_log_volume_eV": 1.35, "least_direct_gap_slope_with_log_volume_eV": 2.47, "hydrostatic_bulk_modulus_GPa": 14.7}, "structure": {"cell": {"a": 4.81, "b": 7.787, "c": 7.768, "beta": 112.1}, "sites": [["Li", "4e", 0.0745, 0.0357, 0.3263], ["Al", "4e", 0.3586, 0.7017, 0.5684], ["H", "4e", 0.1424, 0.6287, 0.0222], ["H", "4e", 0.2571, 0.5817, 0.3857], ["H", "4e", 0.2982, 0.2365, 0.373], ["H", "4e", 0.3217, 0.599, 0.7391]], "relaxed_in": "r²SCAN", "starting_structure": "a measured one, of the deuterated compound, from the Crystallography Open Database"}, "ground_state": {"method": "r²SCAN", "program": "dft", "energy_above_hull_meV_per_atom": 28, "band_gap_eV": 5.14, "magnetic_order": "none"}, "notes_on_the_results": {"notes": ["With 2% less and more volume (steps of 0.02 in ln V), and the shape and atoms relaxed, the pressure changes by +0.30 and −0.28 GPa, which is a bulk modulus of 14.7 GPa. Each 1% of volume changes a by 0.42%, b by 0.35% and c by 0.21%, and the angles too.", "The r²SCAN gap changes by −28 meV when squeezed and by +26 meV when stretched, so dE/d ln V is 1.35 eV and dE/dP is −92.0 meV per GPa.", "The least direct gap changes by −50 meV when squeezed and by +49 meV when stretched, so its dE/d ln V is 2.47 eV and its dE/dP is −168.2 meV per GPa.", "The remaining notes are on the crystal's structure and ground state.", "The crystal lies 28 meV per atom above another structure of this formula, one from our own calculations in space group P2_1/c too but with its atoms arranged differently."]}, "run_times": {"this_property": ["r²SCAN relaxation in a fixed cell, 9 runs (24 atoms, 144 k-points): from 6 s (1 step) to 16 s (5 steps) on 16 vCPUs (AMD EPYC), summing to 1.8 min.", "r²SCAN single point with band energies, 3 runs (24 atoms, 45 k-points): from 5 s (bands at 65 k-points) to 6 s (bands at 57 k-points) on 16 vCPUs, summing to 16 s.", "Together these used 33 vCPU-minutes."]}}